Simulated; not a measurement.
{"formula": "LaFe4B4", "space_group": "P4_2/n", "property": "magnetic ground state among collinear orders", "method": {"name": "r²SCAN", "program": "dft", "known_error": "On metals of V to Ni other than oxides and halides in our tests, it told rightly whether a magnet has a net moment or is an antiferromagnet in 82 of 96, made strong magnets' net moments 14% too large on average, and gave moments to 13 of 22 that have no magnetic order. Its competing phases and elements may have used any of our builds. Put on one zero, their energies agreed within 0.13 meV per atom in nine of ten, but about one magnetic run in fifty ended in another state."}, "notes": ["The moments are spins alone, and a site's is that within a sphere whose radius is about 0.4 of its atom's shortest bond.", "r²SCAN puts the magnetic metals Cr, Fe and Co too low in energy beside many of their compounds, so one that has been made can seem unstable, most of all where that element is among its competing phases.", "Plain r²SCAN's moments in the antiferromagnetic metals that we tested were about right where the measured ones are large, but 1 to 2 μB too high where those are about 2 μB or less. Plain r²SCAN also gives moments, small or large, to many metals that have no magnetic order."], "caution": "Some of these results are doubtful; see the notes after them.", "structure": {"origin_choice": 2, "cell": {"a": 7.187, "c": 3.865}, "sites": [["La", "2a", 0.25, 0.25, 0.25], ["Fe", "8g", 0.1165, 0.6332, 0.1347], ["B", "8g", 0.0513, 0.9173, 0.1382]], "relaxed_in": "r²SCAN", "starting_structure": "a calculated one from the Alexandria database"}, "values": {"magnetic_order": "antiferromagnetic", "kind_of_order_is_decided_in_this_method": true, "net_moment_μB_per_formula_unit": 0.0, "site_moments_μB": {"La": [0.05, -0.05], "Fe": [1.87, -1.87]}, "list_of_orders": [{"order": "the ground state's order (spins opposed in all of the Fe–Fe pairs at 2.53 Å, half at 2.63 Å, none at 2.72 Å and all at 3.96 Å)", "energy_meV_per_magnetic_atom": -114}, {"order": "spins opposed in all of the Fe–Fe pairs at 2.53 Å, half at 2.63 Å, none at 2.72 Å and none at 3.96 Å", "energy_meV_per_magnetic_atom": -82}, {"order": "spins opposed in none of the Fe–Fe pairs at 2.53 Å, half at 2.63 Å, none at 2.72 Å and half at 3.96 Å", "energy_meV_per_magnetic_atom": -49}, {"order": "spins opposed in none of the Fe–Fe pairs at 2.53 Å, none at 2.63 Å, all at 2.72 Å and all at 3.96 Å", "energy_meV_per_magnetic_atom": -45}, {"order": "parallel spins (1.2 μB on Fe)", "energy_meV_per_magnetic_atom": 0}]}, "ground_state": {"method": "r²SCAN", "program": "dft", "energy_above_hull_meV_per_atom": 69}, "notes_on_the_results": {"notes": ["By their coarse meshes of k-points, the list's energies can be several meV off.", "Spins are opposed in all of the Fe–Fe pairs at 2.55 Å and in half at 2.64 Å.", "This is the lowest state found from 35 collinear starts. The list's distances and energies, per Fe, are from rougher runs with fewer k-points, on the structure relaxed from parallel spins. With the two compared states relaxed and with the full k-points, this state lies 126 meV per Fe below parallel spins. The list leaves out further states, from −34 up."]}}